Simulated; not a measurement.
{"formula": "Zr2TiNi4As4", "space_group": "Pm", "property": "plasma frequency and Fermi velocity", "method": {"name": "r²SCAN", "program": "The DFT code and BoltzTraP2 26.3.1", "known_error": "In our tests on 28 metals, its plasma frequencies missed the measured ones by 13% in the median and were mostly too high, most of all in the magnets Fe and FeSn, at 1.7 and 2.6 times the measured."}, "notes": ["BoltzTraP2 interpolated the bands from 819 irreducible k-points. The sums over the Fermi surface are at 300 K, without spin–orbit coupling. The plasma frequency is Drude's, unscreened. All electrons are taken to have one mean free path λ, which isn't calculated. Correlations that make electrons heavier are left out."], "caution": "Some of these results are doubtful; see the notes after them.", "structure": {"cell": {"a": 6.364, "b": 3.787, "c": 7.141, "beta": 90.43}, "sites": [["Zr", "1a", 0, 0, 0], ["Zr", "1b", 0.4652, 0.5, 0.5112], ["Ti", "1a", 0.5113, 0, 0.1359], ["Ni", "1a", 0.1291, 0, 0.3758], ["Ni", "1a", 0.5999, 0, 0.7666], ["Ni", "1b", 0.3424, 0.5, 0.8823], ["Ni", "1b", 0.8376, 0.5, 0.2639], ["As", "1a", 0.2208, 0, 0.6949], ["As", "1a", 0.7596, 0, 0.4458], ["As", "1b", 0.2252, 0.5, 0.1966], ["As", "1b", 0.7119, 0.5, 0.9349]], "relaxed_in": "r²SCAN", "starting_structure": "a calculated one from the Open Quantum Materials Database"}, "values": {"plasma_frequency_eV": 1.13, "rms_fermi_velocity_1e5_m_per_s": 1.88, "resistivity_times_mean_free_path_1e-16_ohm_m2": 82.1, "lowest_plasma_frequency_eV": 0.93, "highest_plasma_frequency_eV": 1.24, "resistivity_times_mean_free_path_along_best_axis_1e-16_ohm_m2": 68.6, "resistivity_times_mean_free_path_along_worst_axis_1e-16_ohm_m2": 116}, "ground_state": {"method": "r²SCAN", "program": "dft", "energy_above_hull_meV_per_atom": 37, "magnetic_order": "none"}, "notes_on_the_results": {"notes": ["The plasma frequency is 1.24 eV at 11° from [10−1], 1.20 along b and 0.93 at 17° from [101], with a root mean square of 1.13. On their own k-mesh, these sums have 0.22 states per eV and atom at the Fermi level.", "The resistivity times λ is 68.6 × 10⁻¹⁶ Ω m² at 9° from [10−1], 74.7 along b and 116 at 15° from [101], with a harmonic mean of 82.1.", "In this method it has few carriers, whose number rests on a slight overlap of the bands, so these figures are only rough."]}, "run_times": {"this_property": ["r²SCAN single point with band energies, 5 runs (11 atoms, 252 k-points): from 15 s (bands at 130 k-points) to 45 s (bands at 819 k-points) on 16 vCPUs (AMD EPYC), summing to 2.6 min.", "BoltzTraP2, band interpolation and Boltzmann transport, 3 runs (11 atoms, 5 bands): from 4 s (130 irreducible k-points) to 6 s (819 irreducible k-points) on 4 vCPUs (AMD EPYC), summing to 14 s.", "Together these used 42 vCPU-minutes."]}}